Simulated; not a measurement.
{"formula": "Zn7Al5", "space_group": "C2/m", "property": "Bader charges", "method": {"name": "r²SCAN, with Bader's analysis of the density", "program": "our DFT code", "known_error": "In our tests on over 100 crystals, our DFT code's and VASP's mean charges of an element differed by 0.01 e in the median, and by about 0.3 e at most, in perchlorates, where our DFT code's match a calculation with all the electrons."}, "notes": ["Sites are numbered by element in the order of the structure's list, and are given only where an element's atoms differ by 0.05 e or more.", "A Bader charge is not an oxidation state: in a salt it's usually smaller, and in an alloy it also counts how the atoms share the space.", "Our own script averages the atoms' charges, and gives any maximum of the density on a bond between two like atoms of a non-metal or metalloid to those atoms.", "Electrons between the atoms, as in an electride, count as an atom's unless the density has a maximum there."], "values": {"mean_charges_e": {"Zn": -0.37, "Al": 0.51}, "charges_of_unlike_sites_e": {"Zn1": -0.2, "Zn2": -0.34, "Zn3": -0.48, "Zn4": -0.37, "Al1": 0.39, "Al2": 0.53, "Al3": 0.55}, "mean_basin_volumes_Å3": {"Zn": 17.3, "Al": 14.1}}, "structure": {"cell": {"a": 12.101, "b": 2.731, "c": 11.61, "beta": 92.73}, "sites": [["Zn", "2a", 0, 0, 0], ["Zn", "4i", 0.1825, 0, 0.5851], ["Zn", "4i", 0.3607, 0, 0.8553], ["Zn", "4i", 0.4459, 0, 0.2696], ["Al", "2d", 0, 0.5, 0.5], ["Al", "4i", 0.1354, 0, 0.3438], ["Al", "4i", 0.3196, 0, 0.084]], "relaxed_in": "r²SCAN", "starting_structure": "a calculated one from the Alexandria database"}, "ground_state": {"method": "r²SCAN", "program": "our DFT code", "energy_above_hull_meV_per_atom": 101, "magnetic_order": "none"}, "run_times": {"this_property": ["Our DFT code, r²SCAN single point with Bader charges (12 atoms, 480 k-points): 16 s on 16 vCPUs (AMD EPYC)."]}}